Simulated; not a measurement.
{"series": "A molecule breaks one of a surface atom's bonds (the etchant: H₂O; the proton's relay: none; the atom's end groups: F₂; the atom's bonds to the solid: 2; the kind of bond: one to the solid)", "what_changes": "the surface and its site", "about": "These values are gathered from the members' own records, and the series may have further members that aren't given here. A pair of members is compared in the methods that have both. The methods disagree on it if two put it in opposite orders, each by more than any stated margin, and it's otherwise too close to tell if one is within that margin. Signs are counted likewise. A percentage is null where the mean size is within the margin. Agreement between methods doesn't show that they're right.", "quantities": [{"quantity": "the barrier from the lowest earlier minimum on the surface to the saddle, in eV", "methods_and_checks": ["Plane-wave PAW DFT on slabs in VASP 6.6.1, with no zero-point terms. A learned potential proposed the structures, r²SCAN+rVV10 converged them, and any other method is a single point on those. Where 17 saddles from the same search were set against experiments, mostly for small molecules on silicon and metals, r²SCAN+rVV10's energy from the gas was off by 0.38 eV on average (70% of their mean size), and too low in 16. Against seven measured activation energies of eliminations from silanes, halodisilanes and germanes in the gas, r²SCAN+rVV10 with zero-point terms was off by 0.18 eV on average (8%), and missed our mark on the changes between like reactions (0.28 eV off, or about 100% of their mean size). On those molecules ωB97M-V (7%) and CCSD(T) (5%) met our marks. The highest step of one atom's removal didn't predict the measured activation energies of eight whole etches of Si and SiO₂, and missed our mark. Three of those, all by halogens or their atoms, had a stage for which no path to a stable product was found, and the other five were off by 0.8 eV on average (about 80%). These checks, and any counts of repeated searches, are from calculations in our DFT code, another code. The quickest 26 of 28 steps that were searched afresh in both codes had the same sort of outcome, though in one a search found only a part of the path. Their r²SCAN+rVV10 barriers and other energies differed by a mean 0.018 eV (under 2%), and by at most 0.05 eV but for two reaction energies (0.13 and 0.28 eV), whose searches probably found different products. The other 2 weren't compared. RPBE has no dispersion term, so can put a state that dispersion binds, as it does a large adsorbed molecule, far too high. The methods' agreement is therefore also counted without it. A value “on a cluster” is a hybrid's on the slab, corrected to the named method on a cluster that is cut from it, and so isn't independent of that hybrid's."], "members": [{"member": "amorphous SiO₂ with 4.1 F per nm²; site 2; (*O)₂SiF₂; bond to *O (a back bond)", "note": "Its own record lists a doubt.", "r²SCAN+rVV10": 1.18, "CCSD(T) on a cluster": 1.33, "HSE06-D3(BJ)": 1.18, "rev-vdW-DF2": 1.09, "RPBE": 1.06, "ωB97M-V on a cluster": 1.23}, {"member": "α-quartz SiO₂(0001) with 9.7 F per nm²; site 1; (*O)₂SiF₂; bond to *O (a back bond)", "note": "Its own record lists a doubt.", "r²SCAN+rVV10": 1.12, "CCSD(T) on a cluster": 1.35, "HSE06-D3(BJ)": 1.17, "rev-vdW-DF2": 1.06, "RPBE": 1.32, "ωB97M-V on a cluster": 1.25}], "agreement": {"margin": 0.03, "all methods but CCSD(T) on a cluster and RPBE and ωB97M-V on a cluster": {"on_each_member's_sign": {"agree": 2, "disagree": 0}, "on_each_pair's_order": {"agree": 0, "disagree": 0, "too_close_to_tell": 1}}, "all methods": {"on_each_member's_sign": {"agree": 2, "disagree": 0}, "on_each_pair's_order": {"agree": 0, "disagree": 1}}, "HSE06-D3(BJ) against r²SCAN+rVV10": {"on_each_member's_sign": {"agree": 2, "disagree": 0}, "on_each_pair's_order": {"agree": 0, "disagree": 0, "too_close_to_tell": 1}, "mean_difference": 0.025, "mean_absolute_difference_as_percent_of_the_mean_size": 2.2, "mean_absolute_difference_in_changes_between_members_as_percent_of_their_mean_size": 83.3}, "rev-vdW-DF2 against r²SCAN+rVV10": {"on_each_member's_sign": {"agree": 2, "disagree": 0}, "on_each_pair's_order": {"agree": 0, "disagree": 0, "too_close_to_tell": 1}, "mean_difference": -0.075, "mean_absolute_difference_as_percent_of_the_mean_size": 6.5, "mean_absolute_difference_in_changes_between_members_as_percent_of_their_mean_size": 50.0}, "CCSD(T) on a cluster against r²SCAN+rVV10": {"on_each_member's_sign": {"agree": 2, "disagree": 0}, "on_each_pair's_order": {"agree": 0, "disagree": 0, "too_close_to_tell": 1}, "mean_difference": 0.19, "mean_absolute_difference_as_percent_of_the_mean_size": 16.5, "mean_absolute_difference_in_changes_between_members_as_percent_of_their_mean_size": 133.3}, "RPBE against r²SCAN+rVV10": {"on_each_member's_sign": {"agree": 2, "disagree": 0}, "on_each_pair's_order": {"agree": 0, "disagree": 1}, "mean_difference": 0.04, "mean_absolute_difference_as_percent_of_the_mean_size": 13.9, "mean_absolute_difference_in_changes_between_members_as_percent_of_their_mean_size": 533.3}, "ωB97M-V on a cluster against r²SCAN+rVV10": {"on_each_member's_sign": {"agree": 2, "disagree": 0}, "on_each_pair's_order": {"agree": 0, "disagree": 0, "too_close_to_tell": 1}, "mean_difference": 0.09, "mean_absolute_difference_as_percent_of_the_mean_size": 7.8, "mean_absolute_difference_in_changes_between_members_as_percent_of_their_mean_size": 133.3}}}, {"quantity": "the largest rise on the whole way from the reactants to the products, any desorption included, in eV", "methods_and_checks": ["Plane-wave PAW DFT on slabs in VASP 6.6.1, with no zero-point terms. A learned potential proposed the structures, r²SCAN+rVV10 converged them, and any other method is a single point on those. Where 17 saddles from the same search were set against experiments, mostly for small molecules on silicon and metals, r²SCAN+rVV10's energy from the gas was off by 0.38 eV on average (70% of their mean size), and too low in 16. Against seven measured activation energies of eliminations from silanes, halodisilanes and germanes in the gas, r²SCAN+rVV10 with zero-point terms was off by 0.18 eV on average (8%), and missed our mark on the changes between like reactions (0.28 eV off, or about 100% of their mean size). On those molecules ωB97M-V (7%) and CCSD(T) (5%) met our marks. The highest step of one atom's removal didn't predict the measured activation energies of eight whole etches of Si and SiO₂, and missed our mark. Three of those, all by halogens or their atoms, had a stage for which no path to a stable product was found, and the other five were off by 0.8 eV on average (about 80%). These checks, and any counts of repeated searches, are from calculations in our DFT code, another code. The quickest 26 of 28 steps that were searched afresh in both codes had the same sort of outcome, though in one a search found only a part of the path. Their r²SCAN+rVV10 barriers and other energies differed by a mean 0.018 eV (under 2%), and by at most 0.05 eV but for two reaction energies (0.13 and 0.28 eV), whose searches probably found different products. The other 2 weren't compared. RPBE has no dispersion term, so can put a state that dispersion binds, as it does a large adsorbed molecule, far too high. The methods' agreement is therefore also counted without it. A value “on a cluster” is a hybrid's on the slab, corrected to the named method on a cluster that is cut from it, and so isn't independent of that hybrid's."], "members": [{"member": "amorphous SiO₂ with 4.1 F per nm²; site 2; (*O)₂SiF₂; bond to *O (a back bond)", "note": "Its own record lists a doubt.", "r²SCAN+rVV10": 1.18, "CCSD(T) on a cluster": 1.33, "HSE06-D3(BJ)": 1.18, "rev-vdW-DF2": 1.09, "RPBE": 1.2, "ωB97M-V on a cluster": 1.23}, {"member": "α-quartz SiO₂(0001) with 9.7 F per nm²; site 1; (*O)₂SiF₂; bond to *O (a back bond)", "note": "Its own record lists a doubt.", "r²SCAN+rVV10": 1.12, "CCSD(T) on a cluster": 1.35, "HSE06-D3(BJ)": 1.17, "rev-vdW-DF2": 1.06, "RPBE": 1.32, "ωB97M-V on a cluster": 1.25}], "agreement": {"margin": 0.03, "all methods but CCSD(T) on a cluster and RPBE and ωB97M-V on a cluster": {"on_each_member's_sign": {"agree": 2, "disagree": 0}, "on_each_pair's_order": {"agree": 0, "disagree": 0, "too_close_to_tell": 1}}, "all methods": {"on_each_member's_sign": {"agree": 2, "disagree": 0}, "on_each_pair's_order": {"agree": 0, "disagree": 1}}, "HSE06-D3(BJ) against r²SCAN+rVV10": {"on_each_member's_sign": {"agree": 2, "disagree": 0}, "on_each_pair's_order": {"agree": 0, "disagree": 0, "too_close_to_tell": 1}, "mean_difference": 0.025, "mean_absolute_difference_as_percent_of_the_mean_size": 2.2, "mean_absolute_difference_in_changes_between_members_as_percent_of_their_mean_size": 83.3}, "rev-vdW-DF2 against r²SCAN+rVV10": {"on_each_member's_sign": {"agree": 2, "disagree": 0}, "on_each_pair's_order": {"agree": 0, "disagree": 0, "too_close_to_tell": 1}, "mean_difference": -0.075, "mean_absolute_difference_as_percent_of_the_mean_size": 6.5, "mean_absolute_difference_in_changes_between_members_as_percent_of_their_mean_size": 50.0}, "CCSD(T) on a cluster against r²SCAN+rVV10": {"on_each_member's_sign": {"agree": 2, "disagree": 0}, "on_each_pair's_order": {"agree": 0, "disagree": 0, "too_close_to_tell": 1}, "mean_difference": 0.19, "mean_absolute_difference_as_percent_of_the_mean_size": 16.5, "mean_absolute_difference_in_changes_between_members_as_percent_of_their_mean_size": 133.3}, "RPBE against r²SCAN+rVV10": {"on_each_member's_sign": {"agree": 2, "disagree": 0}, "on_each_pair's_order": {"agree": 0, "disagree": 1}, "mean_difference": 0.11, "mean_absolute_difference_as_percent_of_the_mean_size": 9.6, "mean_absolute_difference_in_changes_between_members_as_percent_of_their_mean_size": 300.0}, "ωB97M-V on a cluster against r²SCAN+rVV10": {"on_each_member's_sign": {"agree": 2, "disagree": 0}, "on_each_pair's_order": {"agree": 0, "disagree": 0, "too_close_to_tell": 1}, "mean_difference": 0.09, "mean_absolute_difference_as_percent_of_the_mean_size": 7.8, "mean_absolute_difference_in_changes_between_members_as_percent_of_their_mean_size": 133.3}}}, {"quantity": "the saddle's energy from the gas, in eV", "methods_and_checks": ["Plane-wave PAW DFT on slabs in VASP 6.6.1, with no zero-point terms. A learned potential proposed the structures, r²SCAN+rVV10 converged them, and any other method is a single point on those. Where 17 saddles from the same search were set against experiments, mostly for small molecules on silicon and metals, r²SCAN+rVV10's energy from the gas was off by 0.38 eV on average (70% of their mean size), and too low in 16. Against seven measured activation energies of eliminations from silanes, halodisilanes and germanes in the gas, r²SCAN+rVV10 with zero-point terms was off by 0.18 eV on average (8%), and missed our mark on the changes between like reactions (0.28 eV off, or about 100% of their mean size). On those molecules ωB97M-V (7%) and CCSD(T) (5%) met our marks. The highest step of one atom's removal didn't predict the measured activation energies of eight whole etches of Si and SiO₂, and missed our mark. Three of those, all by halogens or their atoms, had a stage for which no path to a stable product was found, and the other five were off by 0.8 eV on average (about 80%). These checks, and any counts of repeated searches, are from calculations in our DFT code, another code. The quickest 26 of 28 steps that were searched afresh in both codes had the same sort of outcome, though in one a search found only a part of the path. Their r²SCAN+rVV10 barriers and other energies differed by a mean 0.018 eV (under 2%), and by at most 0.05 eV but for two reaction energies (0.13 and 0.28 eV), whose searches probably found different products. The other 2 weren't compared. RPBE has no dispersion term, so can put a state that dispersion binds, as it does a large adsorbed molecule, far too high. The methods' agreement is therefore also counted without it. A value “on a cluster” is a hybrid's on the slab, corrected to the named method on a cluster that is cut from it, and so isn't independent of that hybrid's."], "members": [{"member": "amorphous SiO₂ with 4.1 F per nm²; site 2; (*O)₂SiF₂; bond to *O (a back bond)", "note": "Its own record lists a doubt.", "r²SCAN+rVV10": 0.81, "CCSD(T) on a cluster": 1.05, "HSE06-D3(BJ)": 0.88, "rev-vdW-DF2": 0.78, "RPBE": 1.2, "ωB97M-V on a cluster": 0.93}, {"member": "α-quartz SiO₂(0001) with 9.7 F per nm²; site 1; (*O)₂SiF₂; bond to *O (a back bond)", "note": "Its own record lists a doubt.", "r²SCAN+rVV10": 0.76, "CCSD(T) on a cluster": 1.07, "HSE06-D3(BJ)": 0.9, "rev-vdW-DF2": 0.78, "RPBE": 1.34, "ωB97M-V on a cluster": 0.93}], "agreement": {"margin": 0.03, "all methods but CCSD(T) on a cluster and RPBE and ωB97M-V on a cluster": {"on_each_member's_sign": {"agree": 2, "disagree": 0}, "on_each_pair's_order": {"agree": 0, "disagree": 0, "too_close_to_tell": 1}}, "all methods": {"on_each_member's_sign": {"agree": 2, "disagree": 0}, "on_each_pair's_order": {"agree": 0, "disagree": 1}}, "HSE06-D3(BJ) against r²SCAN+rVV10": {"on_each_member's_sign": {"agree": 2, "disagree": 0}, "on_each_pair's_order": {"agree": 0, "disagree": 0, "too_close_to_tell": 1}, "mean_difference": 0.105, "mean_absolute_difference_as_percent_of_the_mean_size": 13.4, "mean_absolute_difference_in_changes_between_members_as_percent_of_their_mean_size": 140.0}, "rev-vdW-DF2 against r²SCAN+rVV10": {"on_each_member's_sign": {"agree": 2, "disagree": 0}, "on_each_pair's_order": {"agree": 0, "disagree": 0, "too_close_to_tell": 1}, "mean_difference": -0.005, "mean_absolute_difference_as_percent_of_the_mean_size": 3.2, "mean_absolute_difference_in_changes_between_members_as_percent_of_their_mean_size": 100.0}, "CCSD(T) on a cluster against r²SCAN+rVV10": {"on_each_member's_sign": {"agree": 2, "disagree": 0}, "on_each_pair's_order": {"agree": 0, "disagree": 0, "too_close_to_tell": 1}, "mean_difference": 0.275, "mean_absolute_difference_as_percent_of_the_mean_size": 35.0, "mean_absolute_difference_in_changes_between_members_as_percent_of_their_mean_size": 140.0}, "RPBE against r²SCAN+rVV10": {"on_each_member's_sign": {"agree": 2, "disagree": 0}, "on_each_pair's_order": {"agree": 0, "disagree": 1}, "mean_difference": 0.485, "mean_absolute_difference_as_percent_of_the_mean_size": 61.8, "mean_absolute_difference_in_changes_between_members_as_percent_of_their_mean_size": 380.0}, "ωB97M-V on a cluster against r²SCAN+rVV10": {"on_each_member's_sign": {"agree": 2, "disagree": 0}, "on_each_pair's_order": {"agree": 0, "disagree": 0, "too_close_to_tell": 1}, "mean_difference": 0.145, "mean_absolute_difference_as_percent_of_the_mean_size": 18.5, "mean_absolute_difference_in_changes_between_members_as_percent_of_their_mean_size": 100.0}}}, {"quantity": "the adsorption energy, in eV", "methods_and_checks": ["Plane-wave PAW DFT on slabs in VASP 6.6.1, with no zero-point terms. A learned potential proposed the structures, r²SCAN+rVV10 converged them, and any other method is a single point on those. Where 17 saddles from the same search were set against experiments, mostly for small molecules on silicon and metals, r²SCAN+rVV10's energy from the gas was off by 0.38 eV on average (70% of their mean size), and too low in 16. Against seven measured activation energies of eliminations from silanes, halodisilanes and germanes in the gas, r²SCAN+rVV10 with zero-point terms was off by 0.18 eV on average (8%), and missed our mark on the changes between like reactions (0.28 eV off, or about 100% of their mean size). On those molecules ωB97M-V (7%) and CCSD(T) (5%) met our marks. The highest step of one atom's removal didn't predict the measured activation energies of eight whole etches of Si and SiO₂, and missed our mark. Three of those, all by halogens or their atoms, had a stage for which no path to a stable product was found, and the other five were off by 0.8 eV on average (about 80%). These checks, and any counts of repeated searches, are from calculations in our DFT code, another code. The quickest 26 of 28 steps that were searched afresh in both codes had the same sort of outcome, though in one a search found only a part of the path. Their r²SCAN+rVV10 barriers and other energies differed by a mean 0.018 eV (under 2%), and by at most 0.05 eV but for two reaction energies (0.13 and 0.28 eV), whose searches probably found different products. The other 2 weren't compared. RPBE has no dispersion term, so can put a state that dispersion binds, as it does a large adsorbed molecule, far too high. The methods' agreement is therefore also counted without it. A value “on a cluster” is a hybrid's on the slab, corrected to the named method on a cluster that is cut from it, and so isn't independent of that hybrid's."], "members": [{"member": "amorphous SiO₂ with 4.1 F per nm²; site 2; (*O)₂SiF₂; bond to *O (a back bond)", "note": "Its own record lists a doubt.", "r²SCAN+rVV10": -0.37, "CCSD(T) on a cluster": -0.28, "HSE06-D3(BJ)": -0.3, "rev-vdW-DF2": -0.31, "RPBE": 0.15, "ωB97M-V on a cluster": -0.3}, {"member": "α-quartz SiO₂(0001) with 9.7 F per nm²; site 1; (*O)₂SiF₂; bond to *O (a back bond)", "note": "Its own record lists a doubt.", "r²SCAN+rVV10": -0.36, "CCSD(T) on a cluster": -0.28, "HSE06-D3(BJ)": -0.28, "rev-vdW-DF2": -0.28, "RPBE": 0.02, "ωB97M-V on a cluster": -0.32}], "agreement": {"margin": 0.03, "all methods but CCSD(T) on a cluster and RPBE and ωB97M-V on a cluster": {"on_each_member's_sign": {"agree": 2, "disagree": 0}, "on_each_pair's_order": {"agree": 0, "disagree": 0, "too_close_to_tell": 1}}, "all methods": {"on_each_member's_sign": {"agree": 0, "disagree": 1, "too_close_to_tell": 1}, "on_each_pair's_order": {"agree": 0, "disagree": 0, "too_close_to_tell": 1}}, "HSE06-D3(BJ) against r²SCAN+rVV10": {"on_each_member's_sign": {"agree": 2, "disagree": 0}, "on_each_pair's_order": {"agree": 0, "disagree": 0, "too_close_to_tell": 1}, "mean_difference": 0.075, "mean_absolute_difference_as_percent_of_the_mean_size": 20.5, "mean_absolute_difference_in_changes_between_members_as_percent_of_their_mean_size": null}, "rev-vdW-DF2 against r²SCAN+rVV10": {"on_each_member's_sign": {"agree": 2, "disagree": 0}, "on_each_pair's_order": {"agree": 0, "disagree": 0, "too_close_to_tell": 1}, "mean_difference": 0.07, "mean_absolute_difference_as_percent_of_the_mean_size": 19.2, "mean_absolute_difference_in_changes_between_members_as_percent_of_their_mean_size": null}, "CCSD(T) on a cluster against r²SCAN+rVV10": {"on_each_member's_sign": {"agree": 2, "disagree": 0}, "on_each_pair's_order": {"agree": 0, "disagree": 0, "too_close_to_tell": 1}, "mean_difference": 0.085, "mean_absolute_difference_as_percent_of_the_mean_size": 23.3, "mean_absolute_difference_in_changes_between_members_as_percent_of_their_mean_size": null}, "RPBE against r²SCAN+rVV10": {"on_each_member's_sign": {"agree": 0, "disagree": 1, "too_close_to_tell": 1}, "on_each_pair's_order": {"agree": 0, "disagree": 0, "too_close_to_tell": 1}, "mean_difference": 0.45, "mean_absolute_difference_as_percent_of_the_mean_size": 123.3, "mean_absolute_difference_in_changes_between_members_as_percent_of_their_mean_size": null}, "ωB97M-V on a cluster against r²SCAN+rVV10": {"on_each_member's_sign": {"agree": 2, "disagree": 0}, "on_each_pair's_order": {"agree": 0, "disagree": 0, "too_close_to_tell": 1}, "mean_difference": 0.055, "mean_absolute_difference_as_percent_of_the_mean_size": 15.1, "mean_absolute_difference_in_changes_between_members_as_percent_of_their_mean_size": null}}}, {"quantity": "the reaction energy, in eV", "methods_and_checks": ["Plane-wave PAW DFT on slabs in VASP 6.6.1, with no zero-point terms. A learned potential proposed the structures, r²SCAN+rVV10 converged them, and any other method is a single point on those. Where 17 saddles from the same search were set against experiments, mostly for small molecules on silicon and metals, r²SCAN+rVV10's energy from the gas was off by 0.38 eV on average (70% of their mean size), and too low in 16. Against seven measured activation energies of eliminations from silanes, halodisilanes and germanes in the gas, r²SCAN+rVV10 with zero-point terms was off by 0.18 eV on average (8%), and missed our mark on the changes between like reactions (0.28 eV off, or about 100% of their mean size). On those molecules ωB97M-V (7%) and CCSD(T) (5%) met our marks. The highest step of one atom's removal didn't predict the measured activation energies of eight whole etches of Si and SiO₂, and missed our mark. Three of those, all by halogens or their atoms, had a stage for which no path to a stable product was found, and the other five were off by 0.8 eV on average (about 80%). These checks, and any counts of repeated searches, are from calculations in our DFT code, another code. The quickest 26 of 28 steps that were searched afresh in both codes had the same sort of outcome, though in one a search found only a part of the path. Their r²SCAN+rVV10 barriers and other energies differed by a mean 0.018 eV (under 2%), and by at most 0.05 eV but for two reaction energies (0.13 and 0.28 eV), whose searches probably found different products. The other 2 weren't compared. RPBE has no dispersion term, so can put a state that dispersion binds, as it does a large adsorbed molecule, far too high. The methods' agreement is therefore also counted without it. A value “on a cluster” is a hybrid's on the slab, corrected to the named method on a cluster that is cut from it, and so isn't independent of that hybrid's."], "members": [{"member": "amorphous SiO₂ with 4.1 F per nm²; site 2; (*O)₂SiF₂; bond to *O (a back bond)", "note": "Its own record lists a doubt. It's to the lowest product found, which is at another bond or site than the path. The path's own is -0.09 eV in r²SCAN+rVV10.", "r²SCAN+rVV10": -0.3, "HSE06-D3(BJ)": -0.27, "rev-vdW-DF2": -0.3, "RPBE": -0.12}, {"member": "α-quartz SiO₂(0001) with 9.7 F per nm²; site 1; (*O)₂SiF₂; bond to *O (a back bond)", "note": "Its own record lists a doubt.", "r²SCAN+rVV10": -0.22, "CCSD(T) on a cluster": -0.05, "HSE06-D3(BJ)": -0.11, "rev-vdW-DF2": -0.15, "RPBE": 0.19, "ωB97M-V on a cluster": -0.11}], "agreement": {"margin": 0.03, "all methods but RPBE and CCSD(T) on a cluster and ωB97M-V on a cluster": {"on_each_member's_sign": {"agree": 2, "disagree": 0}, "on_each_pair's_order": {"agree": 1, "disagree": 0}}, "all methods": {"on_each_member's_sign": {"agree": 1, "disagree": 1}, "on_each_pair's_order": {"agree": 1, "disagree": 0}}, "HSE06-D3(BJ) against r²SCAN+rVV10": {"on_each_member's_sign": {"agree": 2, "disagree": 0}, "on_each_pair's_order": {"agree": 1, "disagree": 0}, "mean_difference": 0.07, "mean_absolute_difference_as_percent_of_the_mean_size": 26.9, "mean_absolute_difference_in_changes_between_members_as_percent_of_their_mean_size": 100.0}, "rev-vdW-DF2 against r²SCAN+rVV10": {"on_each_member's_sign": {"agree": 2, "disagree": 0}, "on_each_pair's_order": {"agree": 1, "disagree": 0}, "mean_difference": 0.035, "mean_absolute_difference_as_percent_of_the_mean_size": 13.5, "mean_absolute_difference_in_changes_between_members_as_percent_of_their_mean_size": 87.5}, "RPBE against r²SCAN+rVV10": {"on_each_member's_sign": {"agree": 1, "disagree": 1}, "on_each_pair's_order": {"agree": 1, "disagree": 0}, "mean_difference": 0.295, "mean_absolute_difference_as_percent_of_the_mean_size": 113.5, "mean_absolute_difference_in_changes_between_members_as_percent_of_their_mean_size": 287.5}}}]}